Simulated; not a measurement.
{"formula": "YMgSc4Se8", "space_group": "R3m", "property": "orbital make-up of the electronic states", "method": {"name": "r²SCAN+rVV10, with Löwdin's projections of the states", "program": "our DFT code", "known_error": "In our tests on 61 crystals, our DFT code and VASP agreed within 0.05 eV on a centre and 1 point on a share nine times in ten, but another choice of orbitals often changes a share by 10 to 60% of itself, and typically moves a centre by 0.1 eV, or by 0.3 for an early metal's d and 0.7 for a metal's p."}, "notes": ["Our DFT code projects the states on free atoms' orbitals, made orthogonal by Löwdin's method, and our own script averages over energy, so counts and shares are approximate.", "A shell's centre is the mean energy of the middle 80% of its filled states, over all its element's atoms, and its marks are the means around their 10% and 90% points. Its count includes its share of the bonds, so a formally empty shell has one too.", "Energies are from the Fermi level, and states are counted down to −17 eV. A shell may have gaps between its marks, so its centre is a mean and needn't be a level. Weight in a distant band can pull a mark far out, and the centre too.", "Densities of states are of both spins, and are converged to about 5%, except beside narrow peaks and in dips. Those at the Fermi level are averaged over about 0.1 eV, so beside a steep edge they take in its tail.", "The rest of the states lies in shells that aren't named, such as most elements' outer s, or in no orbital, as between the atoms. Most metals' empty p shells aren't projected on, so their neighbours' counts and shares take in part of that weight.", "The d shells of Y and Sc are wide enough to take in part of the neighbours' states, so their weight in the filled states and at the Fermi level can be too high.", "These states are calculated without spin–orbit coupling, which would split Se 4p."], "values": {"filled_shells": {"Y 4d": {"electrons_per_atom": 1.8, "centre_eV": null, "lower_mark_eV": null, "upper_mark_eV": -2.5}, "Sc 3d": {"electrons_per_atom": 1.6, "centre_eV": null, "lower_mark_eV": null, "upper_mark_eV": -1.1}, "Se 4p": {"electrons_per_atom": 4.9, "centre_eV": -4.17, "lower_mark_eV": -5.6, "upper_mark_eV": -2.9}}, "states_at_the_fermi_level_per_eV_per_atom": 0.43, "mean_states_per_eV_per_atom_in_ranges_from_the_fermi_level": {"−1.5 to 0 eV": 0.048, "−0.3 to 0 eV": 0.23, "0 to 0.3 eV": 0.83, "0 to 1.5 eV": 1.26}, "shares_at_the_fermi_level_percent": {"Sc 3d": 79, "Y 4d": 8, "Se 4p": 5, "the rest": 8}, "states_at_the_fermi_level_per_eV_per_atom_of_its_element": {"Y 4d": 0.48, "Sc 3d": 1.18, "Se 4p": 0.037}}, "structure": {"cell": {"a": 7.923, "c": 19.74}, "sites": [["Y", "3a", 0, 0, 0], ["Mg", "3a", 0, 0, 0.3722], ["Sc", "3a", 0, 0, 0.6261], ["Sc", "9b", 0.1701, 0.8299, 0.8311], ["Se", "3a", 0, 0, 0.2418], ["Se", "3a", 0, 0, 0.7573], ["Se", "9b", 0.1613, 0.8387, 0.0877], ["Se", "9b", 0.1722, 0.8278, 0.5756]], "relaxed_in": "r²SCAN+rVV10", "starting_structure": "a calculated one from the Alexandria database"}, "ground_state": {"method": "r²SCAN+rVV10", "program": "our DFT code", "energy_above_hull_meV_per_atom": 85, "magnetic_order": "none"}, "notes_on_the_results": {"notes": ["Part of Y 4d lies far down, among the s bands, which pull its lower mark down to −13.3 eV, and can pull its centre too, which comes out at −5.11 eV, so neither is given as a value.", "Part of Sc 3d lies far down, among the s bands, which pull its lower mark down to −9.6 eV, and can pull its centre too, which comes out at −4.07 eV, so neither is given as a value.", "Within 1.5 eV of the Fermi level the density of states, per eV and atom and averaged over about 0.1 eV, is highest (1.96) at +1.40 eV. Unaveraged, it is under 0.002, as in a gap or a very light band, from about −2.33 to −0.38 eV.", "The remaining notes are on the crystal's structure and ground state.", "The ground state's Fermi level lies about 0.4 eV above a gap of about 1.9 eV, with 1 electron between them for every 14 atoms."]}, "run_times": {"this_property": ["Our DFT code, r²SCAN+rVV10 single point with density of states (14 atoms, 6×6×6 k-mesh, 10×10×10 k-mesh for the density of states): 1.9 min on 16 vCPUs (Intel Xeon)."]}}